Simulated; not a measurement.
{"material": "amorphous Hf₅₂Al₄₈ oxynitride with 20% N", "family": "amorphous high-κ oxides", "design": {"base": "Al", "second": "Hf", "second_percent": 52, "third": null, "third_percent": 0, "fourth": null, "fourth_percent": 0, "nitrogen": 20}, "nominal_atomic_percent": {"Al": 18.46, "Hf": 20.0, "N": 12.31, "O": 49.23}, "method": "One cell of this glass, which learned potentials quenched from the melt and DFT then relaxed. One cell's values scatter about the glass's. Springs kept the hot anions from pairing. So fast a quench leaves more disorder than a real glass has, and the composition may really crystallise or unmix. VASP then calculated the cells in r²SCAN+rVV10 at one k-point, without spin. A cell counts as relaxed if no force is over 0.15 eV/Å. A learned potential proposes how the ions follow a strain or a field, and directions in which it slides are pinned. That can leave one cell's modulus a fifth too high. The moduli are Voigt's averages, an upper bound. Neighbours are counted within 1.32 times the cation's usual distance to its three nearest anions, and their means are over the cations. The mean bond length averages each kind of bond's median. The formation energy is from the elements' crystals and molecules, whose runs had their own cutoff and k-meshes, with no correction. The electrons' responses are plain r²SCAN's. The spectrum is of independent electrons on a finer mesh, with the empty bands raised by HSE06's shift. Tauc's line is fitted where α is 30,000 to 200,000 per cm, and no gap is given where it ends well below the cells' lowest transitions. The index is at 633 nm, from ε∞ in a finite field, with that spectrum's dispersion.", "check_against_measurements": {"summary": "Against measurements on dense films and bulk glasses of oxides and oxynitrides, this method's mean error, and its root-mean-square error in a change, were: density 1% low and 5% (45 cases); Young's modulus 18% low and 21% (29 cases); index 1% high and 3% (34 cases); dielectric constant κ 3% low and 37% (76 cases); Tauc gap 13% low and 23% (31 cases, and 1 with no value). Over amorphous materials of all sorts, they were 1% high and 2% for 50 bond lengths, and 1% high and 13% for 53 coordination numbers. No formation energy or thermal conductivity was compared.", "properties": {"density": {"bar": "met", "least_change_taken_as_resolved": "12%"}, "Young's modulus": {"bar": "missed, with an error in a change of 21% (23% among films), against a bar of 11% and 64% for predicting no change", "least_change_taken_as_resolved": "26%"}, "refractive index": {"bar": "missed, with an error in a change of 4.1% among films, against a bar of 3.5% and 19% for predicting no change", "least_change_taken_as_resolved": "7%"}, "dielectric constant κ": {"bar": "missed, with an error in a change of 37% (45% among films), against a bar of 15% and 90% for predicting no change", "least_change_taken_as_resolved": "57%"}, "Tauc gap": {"bar": "missed, with an error in a change of 23%, against a bar of 9% and 39% for predicting no change", "least_change_taken_as_resolved": "26%"}, "mean bond length": {"bar": "missed, with an error in a change of 2.7% among films, against a bar of 2% and 22% for predicting no change", "least_change_taken_as_resolved": "4%"}, "mean coordination number": {"bar": "missed, with an error in a change of 13% (15% among films), against a bar of 10% and 69% for predicting no change", "least_change_taken_as_resolved": "17%"}}}, "atoms_in_the_cell": {"Al": 18, "Hf": 20, "N": 12, "O": 49}, "density_g_per_cm3": 7.463, "youngs_modulus_gpa": 169.107, "mean_coordination": 5.395, "mean_bond_length_angstrom": 2.002, "formation_energy_ev_per_atom": -3.103, "bulk_modulus_gpa": 133.807, "shear_modulus_gpa": 65.578, "failures": [], "structure_from_the_learned_potential": {"cubic_cell_side_angstrom": 10.402, "positions_angstrom": {"Al": [[4.319, 5.151, 2.883], [4.634, 6.604, 10.15], [6.831, 2.776, 2.179], [4.069, 3.886, 6.079], [5.508, 6.049, 7.587], [8.277, 1.287, 4.438], [1.829, 6.753, 0.228], [10.227, 2.736, 2.446], [0.431, 8.105, 6.299], [0.366, 0.283, 4.168], [9.972, 8.7, 9.091], [9.735, 0.483, 6.894], [1.32, 5.365, 2.913], [7.067, 4.537, 9.971], [5.86, 0.154, 3.037], [8.699, 5.355, 2.255], [6.521, 4.927, 4.53], [3.281, 10.322, 4.896]], "Hf": [[9.382, 5.929, 9.003], [3.347, 8.651, 1.931], [8.617, 0.039, 1.385], [2.54, 1.497, 8.02], [3.596, 7.17, 5.235], [1.442, 2.911, 5.291], [7.095, 8.255, 5.751], [5.448, 1.458, 9.961], [1.897, 5.429, 7.676], [9.628, 2.839, 9.343], [6.484, 7.634, 2.275], [9.46, 5.678, 5.289], [2.277, 3.834, 0.007], [7.326, 3.081, 7.003], [10.222, 8.186, 3.063], [3.391, 8.886, 8.164], [1.169, 0.535, 0.549], [5.622, 0.463, 6.938], [6.632, 8.886, 9.178], [3.406, 2.083, 2.708]], "N": [[7.471, 1.097, 2.822], [2.645, 3.364, 7.092], [7.17, 9.542, 7.25], [8.202, 4.257, 8.549], [2.97, 5.582, 9.52], [3.464, 0.138, 6.696], [0.498, 4.481, 9.116], [10.08, 6.07, 3.292], [4.954, 10.154, 8.876], [0.033, 10.228, 2.404], [2.183, 7.523, 6.819], [5.894, 2.155, 8.072]], "O": [[4.622, 0.773, 4.138], [7.061, 1.563, 5.659], [4.988, 7.511, 8.502], [4.99, 8.339, 6.037], [0.711, 4.695, 5.855], [8.922, 1.771, 7.775], [3.266, 7.954, 10.381], [9.14, 7.713, 5.203], [9.579, 1.954, 0.827], [0.526, 7.323, 9.609], [1.068, 1.994, 9.409], [6.757, 3.047, 0.404], [1.304, 5.282, 1.168], [6.634, 9.016, 3.922], [8.603, 3.625, 2.46], [4.617, 6.51, 1.711], [1.547, 2.296, 1.561], [0.857, 1.394, 6.611], [1.43, 7.79, 1.826], [10.144, 6.509, 7.164], [8.319, 5.503, 0.511], [3.402, 3.287, 4.531], [1.012, 3.727, 3.413], [5.254, 9.272, 1.937], [3.561, 2.27, 9.769], [2.028, 1.036, 4.202], [9.949, 1.975, 4.096], [6.272, 7.522, 0.273], [5.864, 3.945, 3.141], [8.106, 4.252, 5.27], [2.859, 0.126, 1.645], [3.963, 5.6, 6.711], [2.093, 10.091, 9.182], [7.119, 0.087, 10.373], [3.547, 3.913, 1.786], [2.775, 5.944, 3.674], [5.167, 1.594, 1.78], [10.286, 9.321, 7.482], [0.827, 8.972, 4.715], [5.143, 6.087, 4.288], [9.899, 10.025, 10.161], [8.459, 7.807, 9.072], [9.227, 0.043, 5.262], [6.919, 6.409, 6.569], [8.431, 8.422, 1.977], [7.436, 6.083, 3.294], [3.296, 8.775, 3.982], [5.688, 5.297, 9.243], [5.788, 4.044, 6.007]]}}, "structure_relaxed_by_dft": {"cubic_cell_side_angstrom": 10.367, "positions_angstrom": {"Al": [[4.32, 5.128, 2.89], [4.634, 6.554, 10.066], [6.807, 2.776, 2.17], [4.052, 3.861, 6.117], [5.538, 5.957, 7.484], [8.23, 1.318, 4.418], [1.834, 6.716, 0.238], [10.198, 2.736, 2.45], [0.441, 8.09, 6.273], [0.354, 0.299, 4.176], [9.978, 8.688, 9.066], [9.626, 0.45, 6.872], [1.341, 5.335, 2.914], [7.044, 4.531, 9.951], [5.832, 0.161, 3.017], [8.699, 5.353, 2.267], [6.515, 4.937, 4.549], [3.219, 10.258, 4.868]], "Hf": [[9.335, 5.927, 8.975], [3.358, 8.629, 1.897], [8.575, 0.018, 1.373], [2.488, 1.46, 7.99], [3.614, 7.164, 5.215], [1.426, 2.896, 5.293], [7.133, 8.276, 5.701], [5.411, 1.435, 9.915], [1.87, 5.417, 7.647], [9.568, 2.82, 9.331], [6.468, 7.588, 2.259], [9.372, 5.667, 5.301], [2.258, 3.803, 10.359], [7.294, 3.051, 7.003], [10.202, 8.163, 3.075], [3.361, 8.819, 8.159], [1.16, 0.537, 0.563], [5.553, 0.439, 6.851], [6.61, 8.85, 9.117], [3.38, 2.085, 2.72]], "N": [[7.447, 1.106, 2.798], [2.607, 3.346, 7.103], [7.193, 9.565, 7.206], [8.177, 4.243, 8.527], [2.965, 5.554, 9.483], [3.378, 0.094, 6.671], [0.484, 4.461, 9.089], [10.078, 6.046, 3.316], [4.921, 10.098, 8.817], [0.033, 10.182, 2.403], [2.18, 7.499, 6.793], [5.801, 2.137, 8.004]], "O": [[4.6, 0.738, 4.153], [6.985, 1.576, 5.616], [4.997, 7.448, 8.406], [5.017, 8.38, 5.984], [0.645, 4.655, 5.858], [8.861, 1.757, 7.764], [3.282, 7.914, 10.319], [9.16, 7.72, 5.155], [9.551, 1.935, 0.856], [0.546, 7.292, 9.571], [1.042, 1.994, 9.389], [6.737, 3.028, 0.393], [1.296, 5.252, 1.171], [6.628, 8.999, 3.876], [8.581, 3.626, 2.453], [4.627, 6.464, 1.694], [1.537, 2.297, 1.559], [0.802, 1.369, 6.578], [1.45, 7.758, 1.808], [10.107, 6.505, 7.138], [8.278, 5.512, 0.529], [3.428, 3.266, 4.558], [1.058, 3.696, 3.414], [5.268, 9.245, 1.895], [3.52, 2.215, 9.756], [2.013, 1.051, 4.176], [9.908, 1.981, 4.094], [6.249, 7.484, 0.246], [5.856, 3.95, 3.157], [8.066, 4.179, 5.247], [2.862, 0.136, 1.646], [3.912, 5.592, 6.678], [2.056, 10.03, 9.178], [7.089, 0.084, 10.318], [3.535, 3.904, 1.797], [2.788, 5.918, 3.688], [5.147, 1.599, 1.791], [10.253, 9.29, 7.454], [0.866, 8.985, 4.722], [5.163, 6.113, 4.267], [9.851, 10.019, 10.121], [8.452, 7.815, 9.051], [9.149, 0.036, 5.221], [6.984, 6.41, 6.49], [8.417, 8.366, 1.962], [7.459, 6.076, 3.343], [3.292, 8.73, 3.934], [5.679, 5.251, 9.169], [5.771, 4.165, 6.111]]}}, "run_times": ["melt and quench on the learned potential PET-MAD-S 1.6 (with VASP's single points, to correct its pressure), 6 runs (96 to 99 atoms): 4,025 to 8,210 s each on 4 vCPUs (AMD EPYC, Intel Xeon).", "r²SCAN+rVV10 relaxation in VASP, 6 runs (96 to 99 atoms): 289 to 477 s each on 16 vCPUs (AMD EPYC, Intel Xeon).", "r²SCAN response to a field in VASP, 4 runs (96 to 99 atoms): 1,028 to 2,594 s each on 16 vCPUs (AMD EPYC).", "r²SCAN+rVV10 force constants in VASP, 4 runs (96 to 99 atoms): 517 to 1,571 s each on 16 vCPUs (AMD EPYC, Intel Xeon).", "r²SCAN+rVV10 elastic constants in VASP, 5 runs (96 to 99 atoms): 675 to 1,936 s each on 16 vCPUs (AMD EPYC, Intel Xeon).", "HSE06 levels in VASP, 4 runs (96 to 99 atoms): 140 to 217 s each on 16 vCPUs (AMD EPYC, Intel Xeon).", "r²SCAN optical spectrum in VASP, 4 runs (96 to 99 atoms): 424 to 944 s each on 16 vCPUs (AMD EPYC, Intel Xeon).", "r²SCAN+rVV10 elastic constants in VASP, with no result: 1,839 s on 16 vCPUs (AMD EPYC)."]}